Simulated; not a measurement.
{"formula": "RbAgH2", "space_group": "I-42d", "property": "effective masses", "method": {"name": "r²SCAN without spin–orbit coupling or phonons, as the bare bands' conductivity masses, averaged over each edge's carriers at 300 K", "program": "The DFT code and BoltzTraP2 26.3.1", "known_error": "In our tests against HSE06 with spin–orbit coupling, r²SCAN's mean masses were 8% off for the electrons of 12 semiconductors and 13% off for the holes of nine, which were mostly too light."}, "notes": ["A carrier's mass is the harmonic mean over directions.", "The distance to the next band is the least at one k-point, among the states within 0.1 eV of the edge.", "Coordinates of k are in the reciprocal axes of the conventional cell.", "The remaining notes are on the crystal's structure and ground state.", "The gap in r²SCAN is typically 20 to 30% too narrow, by our tests."], "caution": "Some of these results are doubtful; see the notes after them.", "structure": {"cell": {"a": 5.876, "c": 8.097}, "sites": [["Rb", "4a", 0, 0, 0], ["Ag", "4b", 0, 0, 0.5], ["H", "8d", 0.4144, 0.25, 0.125]], "relaxed_in": "r²SCAN", "starting_structure": "a calculated one from the Alexandria database"}, "values": {"electron_mass_mₑ": 0.42, "electron_masses_by_direction_mₑ": {"in the ab plane": 0.43, "along c": 0.39}, "electron_density_of_states_mass_mₑ": 1.3, "effective_density_of_conduction_states_at_300_K_per_cm3": 3.5e+19, "conduction_bottom_at": "Γ", "distance_to_the_next_conduction_band_eV": 0.45, "hole_mass_mₑ": 0.73, "hole_masses_by_direction_mₑ": {"in the ab plane": 1.4, "along c": 0.37}, "hole_density_of_states_mass_mₑ": 0.85, "effective_density_of_valence_states_at_300_K_per_cm3": 2e+19, "valence_top_at": "Γ", "distance_to_the_next_valence_band_eV": 0.27}, "ground_state": {"method": "r²SCAN", "program": "dft", "energy_above_hull_meV_per_atom": 15, "magnetic_order": "none"}, "notes_on_the_results": {"notes": ["HSE06 puts the conduction bottom near k = (0.35, 0.35, 0), so the electrons' masses may differ from these.", "With spin–orbit coupling the conduction bottom is at a point near k = (0.35, 0.35, 0), so the electrons' masses may differ from these."]}, "run_times": {"this_property": ["r²SCAN single point with band energies, 2 runs (8 atoms, 75 k-points): 6 s (bands at 40 k-points) and 27 s (bands at 163 k-points) on 4 vCPUs.", "r²SCAN single point with band energies, 4 runs (8 atoms, 75 k-points): from 4 s (bands at 320 k-points) to 13 s (bands at 257 k-points) on 16 vCPUs, summing to 32 s.", "BoltzTraP2, band interpolation and Boltzmann transport (8 atoms, 5 bands, 668 irreducible k-points): 18 s on 4 vCPUs (AMD EPYC).", "Together these used 12 vCPU-minutes."]}}